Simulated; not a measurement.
{"formula": "Ca2PdZn7", "space_group": "P-4m2", "property": "plasma frequency and Fermi velocity", "method": {"name": "r²SCAN", "program": "The DFT code and BoltzTraP2 26.3.1", "known_error": "In our tests on 28 metals, its plasma frequencies missed the measured ones by 13% in the median and were mostly too high, most of all in the magnets Fe and FeSn, at 1.7 and 2.6 times the measured."}, "notes": ["BoltzTraP2 interpolated the bands from 1768 irreducible k-points. The sums over the Fermi surface are at 300 K, without spin–orbit coupling. The plasma frequency is Drude's, unscreened. All electrons are taken to have one mean free path λ, which isn't calculated. Correlations that make electrons heavier are left out."], "values": {"plasma_frequency_eV": 5.79, "rms_fermi_velocity_1e5_m_per_s": 7.86, "resistivity_times_mean_free_path_1e-16_ohm_m2": 12.1, "lowest_plasma_frequency_eV": 3.84, "highest_plasma_frequency_eV": 6.54, "resistivity_times_mean_free_path_along_best_axis_1e-16_ohm_m2": 9.6, "resistivity_times_mean_free_path_along_worst_axis_1e-16_ohm_m2": 25.5}, "structure": {"cell": {"a": 4.135, "c": 10.785}, "sites": [["Ca", "2g", 0, 0.5, 0.2521], ["Pd", "1a", 0, 0, 0], ["Zn", "1b", 0.5, 0.5, 0], ["Zn", "1c", 0.5, 0.5, 0.5], ["Zn", "1d", 0, 0, 0.5], ["Zn", "2g", 0, 0.5, 0.6352], ["Zn", "2g", 0, 0.5, 0.8646]], "relaxed_in": "r²SCAN", "starting_structure": "a calculated one from the Alexandria database"}, "ground_state": {"method": "r²SCAN", "program": "dft", "energy_above_hull_meV_per_atom": 48, "magnetic_order": "none"}, "notes_on_the_results": {"notes": ["The plasma frequency is 6.54 eV in the ab plane and 3.84 along c, with a root mean square of 5.79. On their own k-mesh, these sums have 0.38 states per eV and atom at the Fermi level.", "The resistivity times λ is 9.60 × 10⁻¹⁶ Ω m² in the ab plane and 25.5 along c, with a harmonic mean of 12.1."]}, "run_times": {"this_property": ["r²SCAN single point with band energies (10 atoms, 256 k-points, bands at 50 k-points): 25 s on 4 vCPUs (AMD EPYC).", "r²SCAN single point with band energies, 8 runs (10 atoms, 256 k-points): from 13 s (bands at 276 k-points) to 54 s (bands at 1,768 k-points) on 16 vCPUs (AMD EPYC), summing to 3.6 min.", "BoltzTraP2, band interpolation and Boltzmann transport, 5 runs (10 atoms): from 9 s (9 bands, 50 irreducible k-points) to 46 s (10 bands, 1,768 irreducible k-points) on 4 vCPUs (AMD EPYC), summing to 1.7 min.", "Together these used 66 vCPU-minutes."]}}